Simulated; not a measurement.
{"series": "A free film of a compound in the phase tetragonal (P4₂/nmc) with (110) faces, 6 layers of cations thick, at its crystal's own lattice, with 1 × (O replaced by 2 F) on each face of the cell", "what_changes": "the compound", "about": "These values are gathered from the members' own records, and the series may have further members that aren't given here. A pair of members is compared in the methods that have both. The methods disagree on it if two put it in opposite orders, each by more than any stated margin, and it's otherwise too close to tell if one is within that margin. Signs are counted likewise. A percentage is null where the mean size is within the margin. Agreement between methods doesn't show that they're right.", "quantities": [{"quantity": "the mean surface energy of its two faces, against free HF and H2O at 0 K, in J/m²", "methods_and_checks": ["Single points, in VASP unless another code is named, on r²SCAN+rVV10 structures that the learned potential PET-MAD searched, at 0 K with static nuclei. One-shot HSE06 is HSE06's energy and levels on r²SCAN+rVV10's orbitals, without self-consistency. It hasn't been checked against measurements. A search with twice the effort, from another seed, found a lower form, by over 0.02 J/m², in 3 of 34 films with an ending or moved ions that keep their phase. The largest gain was 0.09 J/m², or 8% of their mean surface energy. The records give the forms so found, but a film with no such start may have missed as much."], "members": [{"member": "HfO2", "note": "A film that we count as having left this phase is 0.80 J/m² lower in r²SCAN+rVV10. Any faces with which it leaves its phase are passed over, so its faces needn't be those that it has at other thicknesses.", "r²SCAN+rVV10": 0.537, "r²SCAN": 0.312, "PBEsol": 0.376, "LDA": 0.459, "one-shot HSE06": 0.308, "HSE06": 0.306}, {"member": "ZrO2", "note": "A film that we count as having left this phase is 0.61 J/m² lower in r²SCAN+rVV10. Any faces with which it leaves its phase are passed over, so its faces needn't be those that it has at other thicknesses. The bare film that its change counts from is only metastable, 0.54 J/m² over one that has left the phase, in r²SCAN+rVV10.", "r²SCAN+rVV10": 0.478, "r²SCAN": 0.272, "PBEsol": 0.333, "LDA": 0.417, "one-shot HSE06": 0.273, "HSE06": 0.269}, {"member": "Hf0.5Zr0.5O2", "note": "A film that we count as having left this phase is 0.67 J/m² lower in r²SCAN+rVV10. Any faces with which it leaves its phase are passed over, so its faces needn't be those that it has at other thicknesses. The bare film that its change counts from is only metastable, 0.64 J/m² over one that has left the phase, in r²SCAN+rVV10.", "r²SCAN+rVV10": 0.47, "r²SCAN": 0.255, "PBEsol": 0.326, "LDA": 0.411, "one-shot HSE06": 0.263, "HSE06": 0.259}], "agreement": {"margin": 0.02, "all methods": {"on_each_member's_sign": {"agree": 3, "disagree": 0}, "on_each_pair's_order": {"agree": 2, "disagree": 0, "too_close_to_tell": 1}}, "r²SCAN against r²SCAN+rVV10": {"on_each_member's_sign": {"agree": 3, "disagree": 0}, "on_each_pair's_order": {"agree": 2, "disagree": 0, "too_close_to_tell": 1}, "mean_difference": -0.215, "mean_absolute_difference_as_percent_of_the_mean_size": 43.5, "mean_absolute_difference_in_changes_between_members_as_percent_of_their_mean_size": 28.4}, "PBEsol against r²SCAN+rVV10": {"on_each_member's_sign": {"agree": 3, "disagree": 0}, "on_each_pair's_order": {"agree": 2, "disagree": 0, "too_close_to_tell": 1}, "mean_difference": -0.15, "mean_absolute_difference_as_percent_of_the_mean_size": 30.3, "mean_absolute_difference_in_changes_between_members_as_percent_of_their_mean_size": 25.4}, "LDA against r²SCAN+rVV10": {"on_each_member's_sign": {"agree": 3, "disagree": 0}, "on_each_pair's_order": {"agree": 2, "disagree": 0, "too_close_to_tell": 1}, "mean_difference": -0.066, "mean_absolute_difference_as_percent_of_the_mean_size": 13.3, "mean_absolute_difference_in_changes_between_members_as_percent_of_their_mean_size": 28.4}, "one-shot HSE06 against r²SCAN+rVV10": {"on_each_member's_sign": {"agree": 3, "disagree": 0}, "on_each_pair's_order": {"agree": 2, "disagree": 0, "too_close_to_tell": 1}, "mean_difference": -0.214, "mean_absolute_difference_as_percent_of_the_mean_size": 43.2, "mean_absolute_difference_in_changes_between_members_as_percent_of_their_mean_size": 35.8}, "HSE06 against r²SCAN+rVV10": {"on_each_member's_sign": {"agree": 3, "disagree": 0}, "on_each_pair's_order": {"agree": 2, "disagree": 0, "too_close_to_tell": 1}, "mean_difference": -0.217, "mean_absolute_difference_as_percent_of_the_mean_size": 43.8, "mean_absolute_difference_in_changes_between_members_as_percent_of_their_mean_size": 32.8}}}, {"quantity": "the film's energy over the compound's usual crystal, against free HF and H2O at 0 K, in meV per cation", "methods_and_checks": ["Single points, in VASP unless another code is named, on r²SCAN+rVV10 structures that the learned potential PET-MAD searched, at 0 K with static nuclei. One-shot HSE06 is HSE06's energy and levels on r²SCAN+rVV10's orbitals, without self-consistency. It hasn't been checked against measurements. A search with twice the effort, from another seed, found a lower form, by over 0.02 J/m², in 3 of 34 films with an ending or moved ions that keep their phase. The largest gain was 0.09 J/m², or 8% of their mean surface energy. The records give the forms so found, but a film with no such start may have missed as much."], "members": [{"member": "HfO2", "note": "A film that we count as having left this phase is 0.80 J/m² lower in r²SCAN+rVV10. Any faces with which it leaves its phase are passed over, so its faces needn't be those that it has at other thicknesses.", "r²SCAN+rVV10": 273.1, "r²SCAN": 231.9, "PBEsol": 236.5, "LDA": 238.8, "one-shot HSE06": 238.7, "HSE06": 237.4}, {"member": "ZrO2", "note": "A film that we count as having left this phase is 0.61 J/m² lower in r²SCAN+rVV10. Any faces with which it leaves its phase are passed over, so its faces needn't be those that it has at other thicknesses. The bare film that its change counts from is only metastable, 0.54 J/m² over one that has left the phase, in r²SCAN+rVV10.", "r²SCAN+rVV10": 192.5, "r²SCAN": 154.7, "PBEsol": 170.2, "LDA": 169.4, "one-shot HSE06": 171.7, "HSE06": 169.3}, {"member": "Hf0.5Zr0.5O2", "note": "A film that we count as having left this phase is 0.67 J/m² lower in r²SCAN+rVV10. Any faces with which it leaves its phase are passed over, so its faces needn't be those that it has at other thicknesses. The bare film that its change counts from is only metastable, 0.64 J/m² over one that has left the phase, in r²SCAN+rVV10.", "r²SCAN+rVV10": 223.1, "r²SCAN": 183.7, "PBEsol": 195.6, "LDA": 196.9, "one-shot HSE06": 197.6, "HSE06": 195.5}], "agreement": {"margin": 3.0, "all methods": {"on_each_member's_sign": {"agree": 3, "disagree": 0}, "on_each_pair's_order": {"agree": 3, "disagree": 0}}, "r²SCAN against r²SCAN+rVV10": {"on_each_member's_sign": {"agree": 3, "disagree": 0}, "on_each_pair's_order": {"agree": 3, "disagree": 0}, "mean_difference": -39.5, "mean_absolute_difference_as_percent_of_the_mean_size": 17.2, "mean_absolute_difference_in_changes_between_members_as_percent_of_their_mean_size": 4.2}, "PBEsol against r²SCAN+rVV10": {"on_each_member's_sign": {"agree": 3, "disagree": 0}, "on_each_pair's_order": {"agree": 3, "disagree": 0}, "mean_difference": -28.8, "mean_absolute_difference_as_percent_of_the_mean_size": 12.5, "mean_absolute_difference_in_changes_between_members_as_percent_of_their_mean_size": 17.7}, "LDA against r²SCAN+rVV10": {"on_each_member's_sign": {"agree": 3, "disagree": 0}, "on_each_pair's_order": {"agree": 3, "disagree": 0}, "mean_difference": -27.9, "mean_absolute_difference_as_percent_of_the_mean_size": 12.1, "mean_absolute_difference_in_changes_between_members_as_percent_of_their_mean_size": 13.9}, "one-shot HSE06 against r²SCAN+rVV10": {"on_each_member's_sign": {"agree": 3, "disagree": 0}, "on_each_pair's_order": {"agree": 3, "disagree": 0}, "mean_difference": -26.9, "mean_absolute_difference_as_percent_of_the_mean_size": 11.7, "mean_absolute_difference_in_changes_between_members_as_percent_of_their_mean_size": 16.9}, "HSE06 against r²SCAN+rVV10": {"on_each_member's_sign": {"agree": 3, "disagree": 0}, "on_each_pair's_order": {"agree": 3, "disagree": 0}, "mean_difference": -28.8, "mean_absolute_difference_as_percent_of_the_mean_size": 12.6, "mean_absolute_difference_in_changes_between_members_as_percent_of_their_mean_size": 15.5}}}, {"quantity": "the film's gap, in eV", "methods_and_checks": ["Single points, in VASP unless another code is named, on r²SCAN+rVV10 structures that the learned potential PET-MAD searched, at 0 K with static nuclei. One-shot HSE06 is HSE06's energy and levels on r²SCAN+rVV10's orbitals, without self-consistency. The crystals' ionisation energies in HSE06, one-shot or self-consistent, against 9 from photoemission on oxides and GaN: 7% off on average (our mark is 10%), and 3 are too large in size; the changes between them are 71% off (mark 50%), and 24 of 27 go the right way. This missed our marks. A search with twice the effort, from another seed, found a lower form, by over 0.02 J/m², in 3 of 34 films with an ending or moved ions that keep their phase. The largest gain was 0.09 J/m², or 8% of their mean surface energy. The records give the forms so found, but a film with no such start may have missed as much. One-shot gaps are wider than self-consistent ones by 10% in TiO2, 32% in CeO2, and within 5% of them in our other compounds that had both."], "members": [{"member": "HfO2", "note": "A film that we count as having left this phase is 0.80 J/m² lower in r²SCAN+rVV10. Any faces with which it leaves its phase are passed over, so its faces needn't be those that it has at other thicknesses.", "r²SCAN+rVV10": 4.67, "one-shot HSE06": 5.94, "HSE06": 5.78}, {"member": "ZrO2", "note": "A film that we count as having left this phase is 0.61 J/m² lower in r²SCAN+rVV10. Any faces with which it leaves its phase are passed over, so its faces needn't be those that it has at other thicknesses. The bare film that its change counts from is only metastable, 0.54 J/m² over one that has left the phase, in r²SCAN+rVV10.", "r²SCAN+rVV10": 4.38, "one-shot HSE06": 5.61, "HSE06": 5.51}, {"member": "Hf0.5Zr0.5O2", "note": "A film that we count as having left this phase is 0.67 J/m² lower in r²SCAN+rVV10. Any faces with which it leaves its phase are passed over, so its faces needn't be those that it has at other thicknesses. The bare film that its change counts from is only metastable, 0.64 J/m² over one that has left the phase, in r²SCAN+rVV10.", "r²SCAN+rVV10": 4.32, "one-shot HSE06": 5.58, "HSE06": 5.46}], "agreement": {"margin": 0.05, "all methods": {"on_each_member's_sign": {"agree": 3, "disagree": 0}, "on_each_pair's_order": {"agree": 2, "disagree": 0, "too_close_to_tell": 1}}, "one-shot HSE06 against r²SCAN+rVV10": {"on_each_member's_sign": {"agree": 3, "disagree": 0}, "on_each_pair's_order": {"agree": 2, "disagree": 0, "too_close_to_tell": 1}, "mean_difference": 1.25, "mean_absolute_difference_as_percent_of_the_mean_size": 28.1, "mean_absolute_difference_in_changes_between_members_as_percent_of_their_mean_size": 11.4}, "HSE06 against r²SCAN+rVV10": {"on_each_member's_sign": {"agree": 3, "disagree": 0}, "on_each_pair's_order": {"agree": 2, "disagree": 0, "too_close_to_tell": 1}, "mean_difference": 1.13, "mean_absolute_difference_as_percent_of_the_mean_size": 25.3, "mean_absolute_difference_in_changes_between_members_as_percent_of_their_mean_size": 8.6}}}, {"quantity": "the crystal's ionisation energy through the film's faces, as their mean, in eV", "methods_and_checks": ["Single points, in VASP unless another code is named, on r²SCAN+rVV10 structures that the learned potential PET-MAD searched, at 0 K with static nuclei. One-shot HSE06 is HSE06's energy and levels on r²SCAN+rVV10's orbitals, without self-consistency. The crystals' ionisation energies in HSE06, one-shot or self-consistent, against 9 from photoemission on oxides and GaN: 7% off on average (our mark is 10%), and 3 are too large in size; the changes between them are 71% off (mark 50%), and 24 of 27 go the right way. This missed our marks. A search with twice the effort, from another seed, found a lower form, by over 0.02 J/m², in 3 of 34 films with an ending or moved ions that keep their phase. The largest gain was 0.09 J/m², or 8% of their mean surface energy. The records give the forms so found, but a film with no such start may have missed as much. One-shot gaps are wider than self-consistent ones by 10% in TiO2, 32% in CeO2, and within 5% of them in our other compounds that had both."], "members": [{"member": "HfO2", "note": "A film that we count as having left this phase is 0.80 J/m² lower in r²SCAN+rVV10. Any faces with which it leaves its phase are passed over, so its faces needn't be those that it has at other thicknesses.", "r²SCAN+rVV10": 8.65, "one-shot HSE06": 9.36, "HSE06": 9.44}, {"member": "ZrO2", "note": "A film that we count as having left this phase is 0.61 J/m² lower in r²SCAN+rVV10. Any faces with which it leaves its phase are passed over, so its faces needn't be those that it has at other thicknesses. The bare film that its change counts from is only metastable, 0.54 J/m² over one that has left the phase, in r²SCAN+rVV10.", "r²SCAN+rVV10": 8.51, "one-shot HSE06": 9.23, "HSE06": 9.29}, {"member": "Hf0.5Zr0.5O2", "note": "A film that we count as having left this phase is 0.67 J/m² lower in r²SCAN+rVV10. Any faces with which it leaves its phase are passed over, so its faces needn't be those that it has at other thicknesses. The bare film that its change counts from is only metastable, 0.64 J/m² over one that has left the phase, in r²SCAN+rVV10.", "r²SCAN+rVV10": 8.58, "one-shot HSE06": 9.29, "HSE06": 9.36}], "agreement": {"margin": 0.05, "all methods": {"on_each_member's_sign": {"agree": 3, "disagree": 0}, "on_each_pair's_order": {"agree": 3, "disagree": 0}}, "one-shot HSE06 against r²SCAN+rVV10": {"on_each_member's_sign": {"agree": 3, "disagree": 0}, "on_each_pair's_order": {"agree": 3, "disagree": 0}, "mean_difference": 0.713, "mean_absolute_difference_as_percent_of_the_mean_size": 8.3, "mean_absolute_difference_in_changes_between_members_as_percent_of_their_mean_size": 7.1}, "HSE06 against r²SCAN+rVV10": {"on_each_member's_sign": {"agree": 3, "disagree": 0}, "on_each_pair's_order": {"agree": 3, "disagree": 0}, "mean_difference": 0.783, "mean_absolute_difference_as_percent_of_the_mean_size": 9.1, "mean_absolute_difference_in_changes_between_members_as_percent_of_their_mean_size": 7.1}}}, {"quantity": "the energy of the change from the bare film, against free HF and H2O at 0 K, in eV for each (O replaced by 2 F)", "methods_and_checks": ["Single points, in VASP unless another code is named, on r²SCAN+rVV10 structures that the learned potential PET-MAD searched, at 0 K with static nuclei. One-shot HSE06 is HSE06's energy and levels on r²SCAN+rVV10's orbitals, without self-consistency. It hasn't been checked against measurements. A search with twice the effort, from another seed, found a lower form, by over 0.02 J/m², in 3 of 34 films with an ending or moved ions that keep their phase. The largest gain was 0.09 J/m², or 8% of their mean surface energy. The records give the forms so found, but a film with no such start may have missed as much."], "members": [{"member": "HfO2", "note": "A film that we count as having left this phase is 0.80 J/m² lower in r²SCAN+rVV10. Any faces with which it leaves its phase are passed over, so its faces needn't be those that it has at other thicknesses.", "r²SCAN+rVV10": -2.838, "r²SCAN": -2.74, "PBEsol": -2.512, "LDA": -2.912, "one-shot HSE06": -2.529, "HSE06": -2.526}, {"member": "ZrO2", "note": "A film that we count as having left this phase is 0.61 J/m² lower in r²SCAN+rVV10. Any faces with which it leaves its phase are passed over, so its faces needn't be those that it has at other thicknesses. The bare film that its change counts from is only metastable, 0.54 J/m² over one that has left the phase, in r²SCAN+rVV10.", "r²SCAN+rVV10": -2.739, "r²SCAN": -2.645, "PBEsol": -2.464, "LDA": -2.866, "one-shot HSE06": -2.497, "HSE06": -2.503}, {"member": "Hf0.5Zr0.5O2", "note": "A film that we count as having left this phase is 0.67 J/m² lower in r²SCAN+rVV10. Any faces with which it leaves its phase are passed over, so its faces needn't be those that it has at other thicknesses. The bare film that its change counts from is only metastable, 0.64 J/m² over one that has left the phase, in r²SCAN+rVV10.", "r²SCAN+rVV10": -2.819, "r²SCAN": -2.725, "PBEsol": -2.515, "LDA": -2.909, "one-shot HSE06": -2.537, "HSE06": -2.54}], "agreement": {"margin": 0.03, "all methods": {"on_each_member's_sign": {"agree": 3, "disagree": 0}, "on_each_pair's_order": {"agree": 1, "disagree": 0, "too_close_to_tell": 2}}, "r²SCAN against r²SCAN+rVV10": {"on_each_member's_sign": {"agree": 3, "disagree": 0}, "on_each_pair's_order": {"agree": 2, "disagree": 0, "too_close_to_tell": 1}, "mean_difference": 0.0953, "mean_absolute_difference_as_percent_of_the_mean_size": 3.4, "mean_absolute_difference_in_changes_between_members_as_percent_of_their_mean_size": 4.0}, "PBEsol against r²SCAN+rVV10": {"on_each_member's_sign": {"agree": 3, "disagree": 0}, "on_each_pair's_order": {"agree": 2, "disagree": 0, "too_close_to_tell": 1}, "mean_difference": 0.302, "mean_absolute_difference_as_percent_of_the_mean_size": 10.8, "mean_absolute_difference_in_changes_between_members_as_percent_of_their_mean_size": 51.5}, "LDA against r²SCAN+rVV10": {"on_each_member's_sign": {"agree": 3, "disagree": 0}, "on_each_pair's_order": {"agree": 2, "disagree": 0, "too_close_to_tell": 1}, "mean_difference": -0.097, "mean_absolute_difference_as_percent_of_the_mean_size": 3.5, "mean_absolute_difference_in_changes_between_members_as_percent_of_their_mean_size": 53.5}, "one-shot HSE06 against r²SCAN+rVV10": {"on_each_member's_sign": {"agree": 3, "disagree": 0}, "on_each_pair's_order": {"agree": 2, "disagree": 0, "too_close_to_tell": 1}, "mean_difference": 0.278, "mean_absolute_difference_as_percent_of_the_mean_size": 9.9, "mean_absolute_difference_in_changes_between_members_as_percent_of_their_mean_size": 67.7}, "HSE06 against r²SCAN+rVV10": {"on_each_member's_sign": {"agree": 3, "disagree": 0}, "on_each_pair's_order": {"agree": 1, "disagree": 0, "too_close_to_tell": 2}, "mean_difference": 0.276, "mean_absolute_difference_as_percent_of_the_mean_size": 9.8, "mean_absolute_difference_in_changes_between_members_as_percent_of_their_mean_size": 76.8}}}, {"quantity": "the mean surface stress, in N/m", "methods_and_checks": ["Single points, in VASP unless another code is named, on r²SCAN+rVV10 structures that the learned potential PET-MAD searched, at 0 K with static nuclei. One-shot HSE06 is HSE06's energy and levels on r²SCAN+rVV10's orbitals, without self-consistency. It hasn't been checked against measurements. A search with twice the effort, from another seed, found a lower form, by over 0.02 J/m², in 3 of 34 films with an ending or moved ions that keep their phase. The largest gain was 0.09 J/m², or 8% of their mean surface energy. The records give the forms so found, but a film with no such start may have missed as much."], "members": [{"member": "HfO2", "note": "A film that we count as having left this phase is 0.80 J/m² lower in r²SCAN+rVV10. Any faces with which it leaves its phase are passed over, so its faces needn't be those that it has at other thicknesses.", "r²SCAN+rVV10": 1.46}, {"member": "ZrO2", "note": "A film that we count as having left this phase is 0.61 J/m² lower in r²SCAN+rVV10. Any faces with which it leaves its phase are passed over, so its faces needn't be those that it has at other thicknesses. The bare film that its change counts from is only metastable, 0.54 J/m² over one that has left the phase, in r²SCAN+rVV10.", "r²SCAN+rVV10": 1.52}, {"member": "Hf0.5Zr0.5O2", "note": "A film that we count as having left this phase is 0.67 J/m² lower in r²SCAN+rVV10. Any faces with which it leaves its phase are passed over, so its faces needn't be those that it has at other thicknesses. The bare film that its change counts from is only metastable, 0.64 J/m² over one that has left the phase, in r²SCAN+rVV10.", "r²SCAN+rVV10": 1.71}]}]}